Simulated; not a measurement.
{"formula": "Na5NiO2S", "space_group": "P4/mmm", "property": "band gap", "method": {"name": "HSE06, without phonons or spin–orbit coupling", "program": "dft", "known_error": "In our tests on 44 magnetic insulators of 3d metals, HSE06 missed the measured gap, mostly an edge of absorption, by 0.7 eV on average, and was usually too wide."}, "notes": ["Whether the gap is direct is judged in the zone of the magnetic cell, which is twice as large as the crystal's primitive cell and folds its bands.", "Excitations within a partly filled d shell can absorb light far below this gap.", "The remaining notes are on the crystal's structure and ground state.", "r²SCAN can choose the wrong magnetic order, or give one to a crystal that really has none."], "caution": "The crystal's structure or ground state is in some doubt; see the notes after the results.", "structure": {"cell": {"a": 4.539, "c": 8.017}, "sites": [["Na", "1a", 0, 0, 0], ["Na", "4i", 0, 0.5, 0.2447], ["Ni", "1b", 0, 0, 0.5], ["O", "2g", 0, 0, 0.2808], ["S", "1c", 0.5, 0.5, 0]], "relaxed_in": "r²SCAN", "starting_structure": "a measured one from the Crystallography Open Database"}, "values": {"band_gap_eV": 2.8, "gap_type": "direct", "least_direct_gap_eV": 2.8, "sizes_of_the_largest_moments_within_atomic_spheres_μB": {"Ni": 0.92}}, "ground_state": {"method": "r²SCAN", "program": "dft", "energy_above_hull_meV_per_atom": 19, "band_gap_eV": 0.97, "magnetic_order": "antiferromagnetic"}, "notes_on_the_results": {"notes": ["The remaining notes are on the crystal's structure and ground state.", "In its magnetic order, a distortion shifts atoms by up to 0.03 Å, which is averaged out in the structure that is given."]}, "run_times": {"this_property": ["HSE06 single point with band energies (18 atoms, 32 k-points, bands at 6 k-points, spin-polarised): 44 s on 16 vCPUs (AMD EPYC)."]}}